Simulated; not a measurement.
{"formula": "SrZn(SO4)2", "space_group": "R-3", "property": "lattice thermal conductivity", "of": {"temperature_K": 300}, "method": {"name": "the phonons' Boltzmann equation with three-phonon, four-phonon and isotope scattering, and wave-like tunnelling between branches, on forces from r²SCAN", "program": "The DFT code, phono3py 4.13 and FourPhonon 1.3, with our own scripts for the force constants", "known_error": "In our test of r²SCAN near 300 K on 44 crystals that are bonded in three dimensions, it lay typically 13% above single crystals' measured values and 50% above polycrystals', and one in ten was off by a factor of 2."}, "notes": ["The crystal is taken as perfectly ordered, and any mixing of its elements on one kind of site, as in a solid solution, would usually lower the conductivity, and greatly if their masses differ widely.", "The conductivity is a mean over directions, for the perfect lattice as it is at 0 K, whether or not that survives to this temperature.", "The force constants were fitted to the forces in 118 randomly displaced supercells, with Born charges found by perturbation theory with r²SCAN.", "The strongest bonds set the cubic forces' share, which says little of a loosely held atom.", "The carriers' medians are weighted by the heat that each mode carries, and that of the free path needn't be the product of the other two. These medians follow whichever modes still carry the heat, so more scattering can raise them.", "Branches are counted from the lowest at each wavevector.", "The phonons' mesh has 729 wavevectors, and a listed mode's share of the heat is that of all its equivalent wavevectors together. The modes nearest Γ also stand for the longer waves that the mesh misses, so their shares, and those of the lowest frequencies, depend on the mesh.", "Tunnelling between branches is in the conductivity, and is left out of the shares of the heat and of the medians.", "An element's sites are numbered in the order in which the structure lists them.", "Wavevectors q are in the reciprocal axes of the conventional cell.", "The remaining notes are on the crystal's structure and ground state.", "The gap in r²SCAN is typically 20 to 30% too narrow, by our tests."], "structure": {"cell": {"a": 4.786, "c": 21.275}, "sites": [["Sr", "3a", 0, 0, 0], ["Zn", "3b", 0, 0, 0.5], ["S", "6c", 0, 0, 0.2468], ["O", "6c", 0, 0, 0.3166], ["O", "18f", 0.0056, 0.2974, 0.2258]], "relaxed_in": "r²SCAN", "starting_structure": "a calculated one from the Alexandria database"}, "values": {"conductivity_W_per_m_K": 1.9, "conductivity_by_axis_W_per_m_K": {"a": 2.0, "b": 2.0, "c": 1.6}, "isotopically_pure_conductivity_W_per_m_K": 1.9, "conductivity_in_100_nm_grains_W_per_m_K": 1.7, "conductivity_by_axis_within_one_100_nm_grain_W_per_m_K": {"a": 1.8, "b": 1.8, "c": 1.4}, "frequency_below_which_heat_is_carried_in_100_nm_grains_cm-1": {"50%": 74, "90%": 189}, "percent_of_heat_by_the_lowest_three_branches_in_100_nm_grains": 60, "lattice_thermal_diffusivity_mm2_per_s": 0.81, "isochoric_heat_capacity_MJ_per_m3_K": 2.35, "heat_carriers": {"median_free_path_nm": 6.6, "median_speed_km_per_s": 2.5, "median_lifetime_ps": 2.3, "percent_of_heat_capacity_that_carries_half_the_heat": 1.3}, "frequency_below_which_heat_is_carried_cm-1": {"50%": 63, "90%": 178}, "percent_of_heat_by_frequency_cm-1": {"0 to 25": 5, "25 to 50": 22, "50 to 75": 30, "75 to 100": 10, "100 to 125": 9, "125 to 150": 7, "150 to 175": 6, "175 to 200": 3, "200 to 225": 2, "225 to 250": 1, "over 250": 4}, "percent_of_heat_by_branch": {"1": 19, "2": 20, "3": 26, "4": 4, "5": 5, "6": 5, "7 to 36": 21}, "modes_that_carry_the_most_heat": [{"branch": 3, "at": "q = (1/9, 0, 0)", "equivalent_wavevectors": 6, "frequency_cm-1": 51, "speed_km_per_s": 5.5, "lifetime_ps": 6.4, "percent_of_heat": 6.2}, {"branch": 3, "at": "q = (0, 1/9, 1/3)", "equivalent_wavevectors": 6, "frequency_cm-1": 55, "speed_km_per_s": 5.1, "lifetime_ps": 7.1, "percent_of_heat": 4.9}, {"branch": 2, "at": "q = (1/9, 0, 1/3)", "equivalent_wavevectors": 6, "frequency_cm-1": 31, "speed_km_per_s": 2.9, "lifetime_ps": 15, "percent_of_heat": 3.2}, {"branch": 2, "at": "q = (1/9, 0, 0)", "equivalent_wavevectors": 6, "frequency_cm-1": 29, "speed_km_per_s": 3.1, "lifetime_ps": 9.5, "percent_of_heat": 3.0}, {"branch": 3, "at": "q = (0, 0, 1/3)", "equivalent_wavevectors": 2, "frequency_cm-1": 24, "speed_km_per_s": 4.6, "lifetime_ps": 24, "percent_of_heat": 2.9}, {"branch": 1, "at": "q = (1/9, 0, 0)", "equivalent_wavevectors": 6, "frequency_cm-1": 27, "speed_km_per_s": 3.0, "lifetime_ps": 8.9, "percent_of_heat": 2.6}, {"branch": 1, "at": "q = (1/9, 0, 1/3)", "equivalent_wavevectors": 6, "frequency_cm-1": 27, "speed_km_per_s": 2.5, "lifetime_ps": 16, "percent_of_heat": 2.5}, {"branch": 3, "at": "q = (1/9, 0, 1/3)", "equivalent_wavevectors": 6, "frequency_cm-1": 58, "speed_km_per_s": 5.3, "lifetime_ps": 3.3, "percent_of_heat": 2.5}], "heat_capacity_weighted_anharmonic_linewidth_percent_of_frequency": 3.9, "cubic_forces_at_classical_thermal_displacements_percent_of_harmonic": 12, "four_phonon_percent_of_heat_carrying_phonons_scattering": 15, "tunnelling_percent_of_conductivity": 19}, "ground_state": {"method": "r²SCAN", "program": "dft", "energy_above_hull_meV_per_atom": 24, "magnetic_order": "none"}, "notes_on_the_results": {"notes": ["The conductivity would be 16% higher without four-phonon scattering, and 1% higher in the relaxation-time approximation.", "Our own correction for the longest sound waves, which phono3py's mesh samples poorly, gives 10% of the conductivity.", "The grains' walls are taken to scatter every phonon. The conductivity in grains includes 0.36 W/(m K) of tunnelling, which was calculated again with the walls' scattering added to the modes' widths. The values by axis within one grain include tunnelling.", "Tunnelling isn't calculated again for the mean values without four-phonon scattering and with one isotope of each element, but is held at 0.36 W/(m K).", "By the fitted force constants, the lowest optical mode at Γ is 100 cm⁻¹, moving the atoms mostly perpendicular to c, with 54% of its kinetic energy on Sr, 24% on O (20% on O2) and 20% on Zn; and the lowest mode of the waves that double the cell, at q = (0, 1/2, 1), is 65 cm⁻¹, moving the atoms mostly along c, with 61% of its kinetic energy on Sr, 18% on O and 14% on Zn. A mode can be low because its atoms are heavy, so these shares needn't show which atom is held most loosely.", "A separate calculation of its harmonic spectrum, by frozen waves, found no imaginary mode at its own wavevectors."]}, "run_times": {"this_property": ["Drawing of randomly displaced supercells: 2 s on 4 vCPUs (Intel Xeon).", "r²SCAN single point, 106 runs: from 9 s (36 atoms, 6 k-points) to 29 s (60 atoms, 6 k-points) on 4 vCPUs (AMD EPYC), summing to 32 min.", "r²SCAN single point, 16 runs: from 6 s (60 atoms, 2×2×2 k-mesh) to 11 s (60 atoms, 9 k-points) on 16 vCPUs (AMD EPYC), summing to 2.2 min.", "r²SCAN DFPT permittivity and Born charges with their ground state (12 atoms, 81 k-points, further k-points of its own for the field's response): 9 s on 16 vCPUs (AMD EPYC).", "phono3py and FourPhonon, phonon Boltzmann transport with three-phonon scattering and randomly sampled four-phonon processes, after a fit of force constants to given forces (12 atoms, 729 three-phonon q-points): 4.5 min on 16 vCPUs (AMD EPYC).", "Together these used 4.0 vCPU-hours."]}}